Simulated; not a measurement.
{"formula": "Cs3Nd2BiSe6", "space_group": "C2/m", "property": "relaxed structure and formation energy", "method": {"name": "r²SCAN+rVV10", "program": "Our DFT code, and our DFT code for spin–orbit coupling"}, "notes": ["A learned potential took the relaxation's first steps, and DFT finished it. No distortion of lower symmetry was looked for, except any that an order of spins or orbitals brings, so the crystal may be unstable against one.", "The values with spin–orbit coupling rest on a further run, with no atom moved. All the others leave it out. In our tests on four compounds of Pb, formation energies lay 0.12 eV per atom below measured enthalpies on average without the coupling, and 0.03 below with it.", "The hull is built from a list of measured and predicted phases of these elements, in the same method. Most of those were relaxed by a learned potential and then loosely by DFT, which in a few left the potential's cell as it was.", "A label such as Cs1 counts that element's sites, in the structure's order.", "The formation energy is relative to bcc Cs, double hcp Nd, rhombohedral Bi and trigonal Se.", "Our list of phases has no other structure of this formula, so none was compared.", "Nd is calculated as trivalent, with its 4f electrons held in the core, so their moment and levels are left out. Its PAW file is pslibrary's, regenerated with an added f projector that was set by agreement with VASP.", "Without spin–orbit coupling, the gap in r²SCAN+rVV10 of a compound of Pb, Bi or Po can be far wider than the real one, as it is in PbTe and Bi₂Te₃.", "With spin–orbit coupling a gap in r²SCAN+rVV10 is usually too narrow, so it needn't be nearer the real one than the gap without."], "values": {"formation_energy_eV_per_atom": -1.661, "energy_above_hull_meV_per_atom": 2, "band_gap_eV": 2.49, "gap_is_direct": false, "least_direct_gap_eV": 2.77, "density_g_per_cm3": 5.58, "volume_Å3_per_atom": 33.97, "magnetic_order_without_4f_moments": "none", "formation_energy_with_spin_orbit_eV_per_atom": -1.635, "band_gap_with_spin_orbit_eV": 2.24, "least_direct_gap_with_spin_orbit_eV": 2.28, "dimensions_of_bonding": 3, "is_polar": false, "nearest_neighbours_Å": {"Bi–Se": 2.97, "Nd–Se": 2.98, "Cs–Se": 3.58}, "neighbours": {"Cs1": "6 Se at 3.58 Å", "Cs2": "6 Se (4 at 3.58 and 2 at 3.59 Å)", "Nd": "6 Se at 2.98 Å [NdSe₆ octahedron, angles 86 to 94°]", "Bi": "6 Se at 2.97 Å [BiSe₆ octahedron, angles 86 to 94°]", "Se1": "1 Bi at 2.97 Å, 2 Nd at 2.98 Å and 3 Cs at 3.58 Å", "Se2": "1 Bi at 2.97 Å, 2 Nd at 2.98 Å and 3 Cs (2 at 3.58 and 1 at 3.59 Å)"}, "lowest_mixture_of_other_formulas": [{"formula": "CsNdSe2", "space_group": "P6_3/mmc", "share_of_atoms": 0.667, "formation_energy_eV_per_atom": -2.032, "structure_is_by_analogy": true}, {"formula": "CsBiSe2", "space_group": "R-3m", "share_of_atoms": 0.333, "formation_energy_eV_per_atom": -0.924, "structure_is_by_analogy": true}], "energy_above_that_mixture_meV_per_atom": 2}, "structure": {"cell": {"a": 7.518, "b": 13.025, "c": 8.695, "beta": 106.76}, "sites": [["Cs", "2a", 0, 0, 0], ["Cs", "4g", 0, 0.3337, 0], ["Nd", "4h", 0, 0.1668, 0.5], ["Bi", "2d", 0, 0.5, 0.5], ["Se", "4i", 0.2313, 0, 0.6928], ["Se", "8j", 0.2306, 0.3337, 0.6928]], "relaxed_in": "r²SCAN+rVV10", "before_relaxation": {"source": "a calculated one from the Alexandria database", "space_group": "C2/m", "cell": {"a": 7.626, "b": 13.209, "c": 8.769, "beta": 106.85}, "sites": [["Cs", "2a", 0, 0, 0], ["Cs", "4g", 0, 0.3337, 0], ["Nd", "4h", 0, 0.1667, 0.5], ["Bi", "2d", 0, 0.5, 0.5], ["Se", "4i", 0.2302, 0, 0.691], ["Se", "8j", 0.2304, 0.3333, 0.6909]]}}, "notes_on_the_results": {"notes": ["Through its 6 Se, Nd shares edges with 3 Nd and 3 Bi. Through its 6 Se, Bi shares edges with 6 Nd. That count leaves out Cs.", "Formation energies here have false steps from one lanthanide to the next. The energy above the hull mostly cancels these steps. These calculations overstate the lanthanides' contraction. In our r²SCAN tests against measured cells, insulators' volumes were typically 2% too large with Pr or Nd and 1 to 2% too small with Dy to Tm, against 0.5% too large with Y, La or Lu.", "No moments survive from a start with parallel spins.", "The band gap is indirect, from a point near k = (0.17, 0.31, −0.28) to the zone-boundary point k = (0, 1, 0). The least direct gap lies at a point near k = (0.4, 0.37, −0.46). Here k is in the reciprocal axes of the conventional cell.", "The earlier builds can't add it with PAW files that hold 4f electrons in the core. The two runs' gaps are 2.25 eV with the coupling and 2.50 eV without it, and the gap that is given adds that change to the ground state's own."], "on_the_method": {"known_error": "On compounds with a large volume per atom in our tests, it missed measured formation enthalpies by 0.06 eV per atom and volumes by 1.7% on average. Its competing phases and elements may have used any of our builds. Put on one zero, their energies agreed within 0.13 meV per atom in nine of ten, but about one magnetic run in fifty ended in another state."}}, "run_times": {"relaxation_and_ground_state": ["The learned potential PET-OMat, first guess at the structure, which DFT may not use (12 atoms): 10 s on 4 vCPUs (Intel Xeon).", "Our DFT code, r²SCAN+rVV10 single point (12 atoms, 3×3×3 k-mesh, spin-polarised): 37 s on 4 vCPUs (Intel Xeon).", "Our DFT code, r²SCAN+rVV10 single point (12 atoms, 100 k-points): 17 s on 16 vCPUs (Intel Xeon).", "Our DFT code, r²SCAN+rVV10 relaxation (12 atoms, 3×3×3 k-mesh, 4 steps): 10 s on 16 vCPUs (Intel Xeon).", "Our DFT code, r²SCAN+rVV10 single point with band energies, 2 runs (12 atoms, 3×3×3 k-mesh): 17 s (bands at 78 k-points) and 20 s (bands at 57 k-points) on 16 vCPUs (Intel Xeon).", "Our DFT code, r²SCAN+rVV10 single point with band energies (12 atoms, 3×3×3 k-mesh, bands at 17 k-points): 21 s on 4 vCPUs (Intel Xeon).", "Our DFT code, r²SCAN+rVV10 single point with band energies (12 atoms, 18 k-points, bands at 13 k-points): 16 s on 4 vCPUs (Intel Xeon).", "Our DFT code, r²SCAN+rVV10+SOC single point with band energies (12 atoms, 18 k-points, bands at 13 k-points, with a search for the band edges over many further k-points): 5.2 min on 4 vCPUs (Intel Xeon).", "Together these used 43 vCPU-minutes."]}}